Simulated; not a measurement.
{"formula": "Cs4PuO5", "space_group": "I4", "property": "magnetic ground state among collinear orders", "method": {"name": "r²SCAN+U (U = 1 eV on Pu)", "program": "dft", "known_error": "Our tests don't give its error for the magnetic order of a compound of Np or Pu, and it can choose the wrong order, or give one to a crystal that really has none."}, "notes": ["The moments are spins alone, and a site's is that within a sphere whose radius is about 0.4 of its atom's shortest bond.", "A label such as O1 counts that element's sites, in the structure's order.", "The values with spin–orbit coupling rest on a further run, with no atom moved and the spins started along c. All the others leave it out. A small change in an actinide's spin doesn't show that the coupling matters little.", "The moments on plutonium are the spins alone, without the orbital moment, which opposes the spin and is usually as large or larger. The real moments on plutonium, and their order, may be quite different, or they may vanish."], "caution": "Some of these results are doubtful; see the notes after them.", "structure": {"cell": {"a": 8.95, "c": 6.069}, "sites": [["Cs", "8c", 0.0945, 0.2976, 0], ["Pu", "2a", 0, 0, 0.474], ["O", "2a", 0, 0, 0.1329], ["O", "8c", 0.0735, 0.21, 0.5012]], "relaxed_in": "r²SCAN+U (U = 1 eV on Pu)", "starting_structure": "a calculated one from the Alexandria database"}, "values": {"magnetic_order": "antiferromagnetic", "kind_of_order_is_decided_in_this_method": true, "net_moment_μB_per_formula_unit": 0.0, "site_moments_μB": {"Pu": [1.96, -1.96], "O1": [0.04, -0.04], "O2": [0.11, -0.11]}, "with_spin_orbit": {"sizes_of_spin_moments_μB": {"Pu": 1.73}}, "without_it_on_the_same_k_points": {"sizes_of_spin_moments_μB": {"Pu": 1.96}}, "list_of_orders": [{"order": "the ground state's order (spins opposed in all of the Pu–Pu pairs at 6.07 Å and half at 7.02 Å)", "energy_meV_per_magnetic_atom": -2.2}, {"order": "spins opposed in none of the Pu–Pu pairs at 6.07 Å and all at 7.02 Å", "energy_meV_per_magnetic_atom": -0.1}, {"order": "parallel spins", "energy_meV_per_magnetic_atom": 0}, {"order": "spins opposed in none of the Pu–Pu pairs at 6.07 Å and half at 7.02 Å", "energy_meV_per_magnetic_atom": 0.0}]}, "ground_state": {"method": "r²SCAN+U", "program": "dft", "energy_above_hull_meV_per_atom": 11}, "notes_on_the_results": {"notes": ["By their coarse meshes of k-points, the list's energies can be several meV off.", "Spins are opposed in all of the Pu–Pu pairs at 6.07 Å and in half at 7.02 Å. The spins form alternating (101) layers, 5.0 Å apart. With its spins parallel, the net moment is 2.00 μB per formula unit, which counts the spin outside the spheres too.", "This is the lowest state found from five collinear starts. The list's distances and energies, per Pu, are from rougher runs with fewer k-points, on the structure relaxed from parallel spins. With the full k-points, and relaxed only where that promised a gain, this state lies 2.2 meV per Pu below parallel spins. Relaxing this order promised next to no gain, so its structure is the one to which the parallel start relaxed. The list leaves out the state without moments, which lies at +851.", "The electrons with a U may settle in several states, and this is the lowest that a search found in this cell."]}}